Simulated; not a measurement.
{"formula": "Ca2Rh2Ga3Sn", "space_group": "Cm", "property": "optical response and colour of a metal", "method": {"name": "r²SCAN", "program": "dft", "known_error": "In our tests on 21 metals, its reflectance near 633 nm missed the measured one by 4 percentage points in the median, but by 19 to 28 in copper, TiN and AuAl₂, and in an earlier test by 38 in VN."}, "notes": ["The spectrum is that of independent particles, without local fields or spin–orbit coupling. The free electrons' damping isn't calculated, but taken as 0.1 eV. The transitions between bands are smeared by 0.1 eV, and their lifetimes, which would smooth peaks and dips, are left out.", "A reflectance is a flat surface's at normal incidence, and the colour is that of its mirror reflection in daylight. They and ε are means over polarisations. The film is free-standing and has that mean ε, and the sunlight is AM1.5G. The sphere is far smaller than the wavelength, and a value for a range is a mean over photon energy.", "The lowest plasmon is taken as the first energy at which ε₁ rises through zero with an ε₂ under 2, or under 5 if that zero is sharp. The strongest peak of energy loss can lie far higher. Over 8 eV ε₁ often grazes zero, so the plasmon can be many eV wide, and another zero could have counted. Its energy hasn't been tested against measurement."], "values": {"unscreened_plasma_energy_of_free_electrons_eV": 4.69, "least_unscreened_plasma_energy_over_polarisations_eV": 3.41, "polarisation_of_plasmon_and_onset": "in the direction in which the crystal conducts best", "lowest_plasmon_eV": 13.57, "interband_onset_eV": null, "reflectance_percent": {"450 nm": 45, "550 nm": 45, "633 nm": 58, "650 nm": 60}, "permittivity_at_633_nm": {"ε1": -4.1, "ε2": 11}, "interband_ε2": {"0.5 eV": 48, "0.75 eV": 33, "1 eV": 27, "1.25 eV": 24, "1.5 eV": 19, "2 eV": 10, "3 eV": 9.8, "5 eV": 6.0}, "plasmonic_quality_−ε1/ε2_at_633_nm": 0.39, "colour_CIELAB": {"L*": 75, "a*": 6, "b*": 4, "C*": 7}, "sunlight_absorbed_by_an_opaque_piece_percent": 40, "daylight_through_a_10_nm_film_percent": 38, "width_of_hyperbolic_range_eV": 0.0, "absorption_of_a_small_sphere_in_water_um2_per_um3": {"400 to 700 nm": 24, "700 to 1350 nm": 5.6}, "mean_interband_ε2_from_800_to_2500_nm": 28}, "structure": {"cell": {"a": 10.474, "b": 4.225, "c": 7.151, "beta": 90.23}, "sites": [["Ca", "2a", 0, 0, 0], ["Ca", "2a", 0.1297, 0, 0.5221], ["Rh", "2a", 0.2725, 0, 0.0119], ["Rh", "2a", 0.8475, 0, 0.5263], ["Ga", "2a", 0.4035, 0, 0.7143], ["Ga", "2a", 0.7172, 0, 0.8257], ["Ga", "2a", 0.7204, 0, 0.2098], ["Sn", "2a", 0.4203, 0, 0.3171]], "relaxed_in": "r²SCAN", "starting_structure": "a calculated one from the Open Quantum Materials Database"}, "ground_state": {"method": "r²SCAN", "program": "dft", "energy_above_hull_meV_per_atom": 41, "magnetic_order": "none"}, "notes_on_the_results": {"notes": ["The free electrons' plasma energy is 4.69 eV (5.4 along b, 5.1 along c and 3.4 along a). The plasmon is given for light polarised in the direction in which the crystal conducts best. That polarisation's ε₁ first rises through zero at 3.36 eV, but with an ε₂ of 7.4 that is too damped to count as a plasmon. The lowest zero that is sharp, or has little loss, is the plasmon at 13.57 eV.", "For light polarised in the direction in which the crystal conducts best, the ε₂ of the transitions between bands is already over 1 at 0.3 eV, the lowest energy that is looked at, so no onset is given. A clear window, in which it stays under 1 just above the plasmon, is looked for only where the plasmon lies under 5 eV.", "At 633 nm, by axis, ε is −7.5 + 9.7i along c, −7.3 + 7.2i along b and 2.4 + 15i along a. Depending on the polarisation, the reflectance runs from 46 to 65%, a contrast of 18 points by the unrounded values.", "The absorption of a small sphere of it in water has no strong, clear peak between 0.5 and 5 eV, but rises to 73 μm² per μm³ by 5 eV. The sphere's plasmon needs ε₁ near −3.5 and a small ε₂.", "From 3.89 eV to 6.12 eV, ε₁ is negative for one polarisation and positive for another, and that is the widest of several such stretches. But to count as hyperbolic it has to be larger in size than ε₂ in both, and no such range is 0.05 eV wide. Within that stretch it comes nearest at 4.33 eV, where ε is −3.1 + 9.3i nearly perpendicular to the ab plane and 0.88 + 7.2i along b."]}, "run_times": {"this_property": ["r²SCAN single point with independent-particle optics (8 atoms, 360 k-points, 122 bands, k·p interpolation between the k-points): 3.3 min on 4 vCPUs (AMD EPYC)."]}}